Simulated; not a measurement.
{"step": "Mo(CH2CHCH2)Cp(CO)2* → Mo(CH2CHCH)Cp(CO)2* + H*", "covered_by": "CH2CHCH2*, 3 in the cell, or 1.7 a nm²", "abbreviations": {"Cp": "cyclopentadienyl, C5H5"}, "face": "Mo(110)", "about": "Part of a network of reactions for the thermal atomic layer deposition of Mo on itself. The slab was cut from the crystal at rev-vdW-DF2's lattice (a = 3.149 Å), and is 6.7 Å thick, with its lowest 50% of atoms held. In rev-vdW-DF2's tests of this slab with Cl, CO and an adatom, a finer k-mesh than the energies' moved an energy of adsorption by up to 0.03 eV (1.5%), a wider cell (where the site was the same) by 0.02 eV (0.8%), and more held layers by 0.02 eV (0.9%), where the percentages are of those energies' mean size. ", "method": "Plane-wave PAW DFT in our DFT code. rev-vdW-DF2 made the structures and vibrations, from starts that learned potentials proposed, and r²SCAN+rVV10, optB88-vdW and RPBE are single points on those structures. optB88-vdW is close kin to rev-vdW-DF2, so their agreement shows little. RPBE has no dispersion, so it binds large fragments too weakly, to the slab and to each other. A star marks what is adsorbed. Energies are electronic, with no zero-point energy unless they say so. PET-MAD ran with D3 dispersion. The slab is Mo100, with its lowest 50 atoms held, in a cell of 1.75 nm² by 25 Å, with a dipole correction. Its k-mesh is 2×2 shifted for structures and 3×3 for energies, which are extrapolated from a Gaussian smearing of 0.2 eV. Each energy had a search for lower electronic states. rev-vdW-DF2's also tested for a magnet, and the other methods have spin only where it found one. In a bond or a structure the slab's atoms are marked (s) and the layer's (l), and z is from the slab's highest atom under the layer alone. Atoms count as bonded within 1.22 times the sum of their covalent radii plus 0.1 Å, and hollows of different stacking aren't told apart. Wavenumbers are with the slab held still, so by the reduced mass the stretch of a bond to one of its atoms is too low, by up to about half where that atom is much the lighter. The layer is held still too, so the stretch of a heavy atom's bond to one of its light atoms can be several times too low. The layer's copies are spectators, and whatever the equation names is added to them. Every structure has that same count, which stay whole on the slab but are arranged anew, and its energy is taken against the layer alone, as its own search arranged it, which needn't be the lowest way. What is added can squeeze the spectators into the rest of a small cell, which can cost more than on a wide face at this coverage. Only a metal atom that is added, bare or in a complex, may bond to spectators, and not if one of its ligands is their like. Any other bond to one counts as another species, and so as another step. Whether such a layer would form, or last at a process's temperature, isn't tested here. Each reactant and product is at its lowest found, in a cell of its own with the whole layer. But Mo(CH2CHCH2)Cp(CO)2* was sought by landing the free molecule, so a lower form may lie behind a barrier. A path may pass through such a form, and the values still count from the given one.", "the_layer_alone_in_rev-vdW-DF2": {"copies_by_their_bonds": {"C to 1 Mo; C to 3 Mo (×2); H to 1 Mo (×2)": 2, "C to 1 Mo; C to 2 Mo; C to 3 Mo; H to 1 Mo (×2)": 1}}, "search": "The learned potential PET-MAD began 18 scans and 40 guesses with the bonds half made, tried tops in 64 further arrangements of the spectators, and refined the lowest. DFT tried 3 of its lowest paths, and a lower one may exist. Moves between sites, of the spectators too, are taken to be faster than the step.", "known_errors": ["Against 15 barriers of small molecules on Ru, Rh, Ir and NiAl, derived from measurements (three are those of functionals that match molecular beams, one of them RPBE), the mean absolute error was 0.41 eV (46% of the mean size) in rev-vdW-DF2, 0.50 (55%) in r²SCAN+rVV10, 0.35 (39%) in optB88-vdW and 0.16 (18%) in RPBE. On average rev-vdW-DF2 put the 7 from the gas 0.56 eV (77%) too low, the 5 splittings on the surface 0.29 eV (31%) too low and the 3 recombinations 0.28 eV (22%) too high. In rev-vdW-DF2, 29 differences between them of over 0.2 eV (0.87 on average) were 58% off, and 86% had the right sign. So rev-vdW-DF2 missed our pass mark (0.2 eV and 25%, with differences under 50% off and 85% right in sign). RPBE met it. Trends between faces are barely tested. No measured case had a halogen, a precursor or a large ligand, or was on Mo or a silicide.", "In all 26 whole reactions that were checked against tabulated enthalpies (of metal halides, carbonyls and RuO₄), all four methods put the way from the gaseous precursor to the film too far uphill, by a mean 1.6 to 1.9 eV a molecule (47% to 57% of the mean size). Their spread doesn't show this error, and how it's shared among the steps is unknown.", "That check is of clean faces. Among spectators only two values were checked, water's binding among O on Ru and CO's barrier to burning among O on Rh (with 0.44 of a layer, against the measured 0.5), and the mean absolute error was 0.18 eV (20% of the mean size) in rev-vdW-DF2, 0.33 (37%) in r²SCAN+rVV10, 0.18 (21%) in optB88-vdW and 0.27 (30%) in RPBE. These are too few for a pass.", "A lower arrangement may exist. A fragment that is no step's reactant has seldom had such a start.", "Of 161 random states and tops on covered faces, a search twice as long from another seed found one lower by over 0.1 eV for 29 (18%), by 1.12 eV at most, and only a higher one for 25. It found one for 1 of the 2 that had none.", "In 14 random cases with no spin in the narrower cells, VASP's r²SCAN+rVV10 gave the saddles' heights over their two ends within 0.008 eV of this program's on average (1.0% of their mean size), and 0.04 eV at worst."], "outcome": "The top is a saddle that was converged on DFT's forces, with a negative curvature along its mode. DFT relaxations from its two sides gave the structures before and after it. Those could stop at 0.05 eV/Å, so either may be a shelf and no true minimum.", "top_above_the_reactants_eV": {"covered": {"rev-vdW-DF2": 0.46, "r²SCAN+rVV10": 0.49, "optB88-vdW": 0.49, "RPBE": 0.48, "range": "0.03 eV, 6% of their mean size (0.03 eV without RPBE)"}, "clean": {"rev-vdW-DF2": 0.46, "r²SCAN+rVV10": 0.46, "optB88-vdW": 0.51, "RPBE": 0.54}}, "top_above_the_free_molecule_eV": {"covered": {"rev-vdW-DF2": -4.32, "r²SCAN+rVV10": -4.81, "optB88-vdW": -4.02, "RPBE": -1.25, "range": "3.56 eV, 99% of their mean size (0.79 eV without RPBE)", "signs": "agree"}, "clean": {"rev-vdW-DF2": -4.71, "r²SCAN+rVV10": -5.28, "optB88-vdW": -4.35, "RPBE": -1.79}}, "rise_of_the_top_from_the_clean_face_eV": {"rev-vdW-DF2": 0.39, "r²SCAN+rVV10": 0.47, "optB88-vdW": 0.33, "RPBE": 0.54, "range": "0.21 eV, 49% of their mean size (0.14 eV without RPBE)", "signs": "agree"}, "entrance": "PET-MAD pressed the molecule through the layer onto the slab and lifted it off in several ways, and DFT relaxed only the highest point of the lowest one or two, with the height of its centre held and springs that keep its bonds from stretching far, which can raise it. A point whose layer then moved by over 0.8 Å is passed over, so the easiest way in may be lower. It lay 4.4 Å from the slab, and at -0.34 eV against the free molecule in rev-vdW-DF2. So no clear barrier over the gas was seen, but the potential may hide one further in.", "rates": {"about": "By transition-state theory, at kT/h over the highest in free energy of the top and the two sides, with no tunnelling, diffusion or count of equivalent paths. Where two fragments meet, a constant is per site, and is to be multiplied by both coverages. The adsorbate's atoms vibrate harmonically on a rigid slab, with imaginary modes and those under 50 cm⁻¹ raised to that, which understates the entropy of what is loosely bound. They leave out the layer's own vibrations and the entropy of its arrangements. The products apart have no energy here, so no rise to them is counted.", "°C": [200, 300, 400], "forward": {"rev-vdW-DF2_zero_point_change_to_the_top_eV": -0.15, "rev-vdW-DF2_prefactor_over_the_top_at_300_°C_per_s": "1.4e+13", "log10_rate_constant_per_s": {"rev-vdW-DF2": [9.8, 10.4, 10.9], "r²SCAN+rVV10": [9.4, 10.1, 10.7], "optB88-vdW": [9.4, 10.2, 10.7], "RPBE": [9.6, 10.3, 10.8], "range": [0.4, 0.3, 0.2], "range_without_RPBE": [0.4, 0.3, 0.2]}}, "from_the_gas": {"about": "Of an ideal gas that is trapped at every collision, and then either leaves or takes this step, on 15 sites a nm². It assumes a free way to where the path begins, which may be a ready hole in the layer, so the real chance may be orders of magnitude lower.", "collisions_per_site_and_s_at_10_Pa": [5000.0, 4600.0, 4200.0], "log10_chance_per_collision_if_the_way_in_is_free": {"rev-vdW-DF2": [0.0, 0.0, 0.0], "r²SCAN+rVV10": [0.0, 0.0, 0.0], "optB88-vdW": [0.0, 0.0, 0.0], "RPBE": [0.0, 0.0, 0.0], "range": [0.0, 0.0, 0.0], "range_without_RPBE": [0.0, 0.0, 0.0]}}}, "in_rev-vdW-DF2": {"apart": {"Mo(CH2CHCH2)Cp(CO)2*": "Mo to 4 Mo; C to 2 Mo (×3); H to 1 Mo; C to 3 Mo (×2); O to 1 Mo (×2)"}, "along_the_path": {"before": {"eV_against_the_top_on_the_structures_mesh": -0.46, "parting_C7–H8_Å": 1.14, "bonded": "Mo to 4 Mo; C to 2 Mo (×3); H to 1 Mo; C to 3 Mo (×2); O to 1 Mo (×2)"}, "top": {"eV_against_the_top_on_the_structures_mesh": 0.0, "parting_C7–H8_Å": 1.61, "bonded": "Mo to 4 Mo; C to 2 Mo (×3); H to 1 Mo; C to 3 Mo (×2); O to 1 Mo (×2)"}, "after": {"eV_against_the_top_on_the_structures_mesh": -0.83, "parting_C7–H8_Å": 2.7, "bonded": "Mo to 4 Mo; C to 2 Mo (×2); C to 3 Mo (×3); H to 3 Mo; O to 1 Mo (×2)"}}, "at_the_top": {"bonds_to_the_slab_Å": {"Mo1–Mo(s)": [2.67, 2.76, 2.99, 3.17], "C2–Mo(s)": [2.23, 2.46], "C5–Mo(s)": [2.45, 2.58], "C7–Mo(s)": [2.13, 2.27], "H8–Mo(s)": [1.81], "C20–Mo(s)": [2.14, 2.2, 2.25], "O21–Mo(s)": [2.11], "C22–Mo(s)": [2.13, 2.24, 2.28], "O23–Mo(s)": [2.11]}, "own_bonds_Å": {"Mo1–C5": 2.53, "C2–C5": 1.51, "C5–C7": 1.47, "Mo1–C10": 2.33, "Mo1–C12": 2.33, "C10–C12": 1.43, "Mo1–C14": 2.35, "C12–C14": 1.42, "Mo1–C16": 2.36, "C14–C16": 1.43, "Mo1–C18": 2.36, "C10–C18": 1.43, "C16–C18": 1.42, "Mo1–C20": 2.22, "C20–O21": 1.33, "Mo1–C22": 2.24, "C22–O23": 1.32}, "bader_charge_e": -3.02, "bader_charges_e": {"Mo1": 0.99, "C2": -0.36, "C5": -0.27, "C7": -0.49, "C10": -0.13, "C12": -0.12, "C14": -0.13, "C16": -0.12, "C18": -0.13, "C20": -0.21, "O21": -1.07, "C22": -0.14, "O23": -1.08}, "work_function_eV": {"the_layer_alone": 4.0, "with_it": 3.65}, "wavenumbers_cm-1": "1075i 73 78 92 129 145 153 155 166 200 234 264 300 305 308 327 337 339 343 349 358 372 445 457 472 532 547 581 582 601 632 737 770 800 814 818 824 836 871 892 921 994 1000 1002 1039 1044 1054 1059 1098 1110 1129 1146 1204 1243 1341 1343 1358 1407 1416 1595 2617 2764 2912 2984 3127 3135 3148 3151 3158", "to_the_nearest_spectators_Å": ["H15–H(l) 2.28", "H15–H(l) 2.37", "O23–H(l) 2.68"], "structure_Å": "Mo1 0.00 0.00 2.14; C2 -1.89 2.89 1.90; H3 -2.01 4.02 1.98; H4 -2.54 2.44 2.66; C5 -0.45 2.49 2.04; H6 -0.24 2.01 3.03; C7 0.64 3.36 1.57; H8 0.07 4.87 1.51; H9 1.49 3.49 2.26; C10 -0.99 -0.48 4.19; H11 -1.96 -0.07 4.44; C12 -0.77 -1.73 3.51; H13 -1.55 -2.39 3.15; C14 0.64 -1.91 3.37; H15 1.13 -2.74 2.88; C16 1.29 -0.78 3.95; H17 2.36 -0.59 3.97; C18 0.29 0.08 4.48; H19 0.47 1.03 4.98; C20 2.03 0.51 1.42; O21 3.07 1.03 2.07; C22 -2.13 -0.07 1.48; O23 -3.16 -0.62 2.10; Mo(s) -1.88 1.55 0.12; Mo(s) -0.88 -1.13 -0.11; Mo(s) 0.74 1.66 0.06; Mo(s) 1.77 -1.05 -0.02; Mo(s) -2.81 4.09 -0.04; Mo(s) -0.03 4.31 -0.21; Mo(s) 3.54 1.47 0.06; Mo(s) -3.59 -1.06 0.08; H(l) -0.33 -4.21 1.92; H(l) 3.08 -3.87 2.13; H(l) -5.00 1.33 1.98"}}, "doubts": ["Some of these results are doubtful; see the notes after them."], "notes_on_the_results": {"doubts": ["In rev-vdW-DF2 2 of 4 starts of Mo(CH2CHCH2)Cp(CO)2* didn't stay as they were. The lowest of those became MoCp(CO)2* + CH2CHCH2*, 0.06 eV above the given state, which may be short-lived.", "On PET-MAD 19 of 112 starts of Mo(CH2CHCH2)Cp(CO)2* on the clean face broke up, so it may split as it lands. Its state is only the lowest that stayed whole."]}, "run_times": ["a search for a fragment's layers with the learned potential PET-MAD (188 atoms): 5,809 s on 16 vCPUs (Intel Xeon).", "anneals by molecular dynamics, and relaxations with a learned potential, and not DFT (124 atoms): 126 s on one shared H100.", "relaxations with a learned potential, and not DFT (124 atoms): 2 s on one shared H100.", "rev-vdW-DF2 relaxation of a slab in our DFT code, 4 runs (124 atoms): 165 to 230 s each on 16 vCPUs (AMD EPYC, Intel Xeon).", "rev-vdW-DF2 single point on a slab in our DFT code, with a search for lower electronic states, 2 runs (124 atoms): 81 to 668 s each on 16 vCPUs (AMD EPYC).", "a search for a fragment's poses with the learned potential PET-MAD (123 atoms): 1,533 s on 16 vCPUs (AMD EPYC).", "a search for a step's saddles with the learned potential PET-MAD, 2 runs (123 to 147 atoms): 2,148 to 2,184 s each on 16 vCPUs (AMD EPYC).", "a search for a fragment's poses among spectators with the learned potential PET-MAD (147 atoms): 2,210 s on 16 vCPUs (Intel Xeon).", "rev-vdW-DF2 search for a saddle and its ends in our DFT code, with the learned potential PET-MAD choosing the steps (147 atoms): 3,601 s on 16 vCPUs (AMD EPYC).", "r²SCAN+rVV10 single point on a slab in our DFT code, with a search for lower electronic states, 2 runs (124 to 147 atoms): 357 to 520 s each on 16 vCPUs (AMD EPYC).", "optB88-vdW single point on a slab in our DFT code, with a search for lower electronic states, 2 runs (124 to 147 atoms): 118 to 295 s each on 16 vCPUs (AMD EPYC, Intel Xeon).", "RPBE single point on a slab in our DFT code, with a search for lower electronic states, 2 runs (124 to 147 atoms): 100 to 188 s each on 16 vCPUs (AMD EPYC, Intel Xeon).", "a run of our DFT code that needed more memory (147 atoms): 1,861 s on 16 vCPUs (Intel Xeon).", "rev-vdW-DF2 single point on a slab in our DFT code, with a search for lower electronic states (147 atoms): 334 s on 32 vCPUs (AMD EPYC).", "rev-vdW-DF2 force constants of an adsorbate by finite differences in our DFT code, 4 runs (147 atoms): 1,278 to 4,832 s each on 16 vCPUs (AMD EPYC, Intel Xeon)."]}